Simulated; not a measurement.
{"formula": "Ni3Sb", "space_group": "Fm-3m", "property": "electron–phonon coupling and superconductivity", "method": {"name": "An attempt at harmonic phonons and their coupling to the electrons by linear response in PBEsol, with spin–orbit coupling", "program": "dft", "known_error": "In our tests on 11 heavy superconductors it gave 0.4 to 3.4 times the measured transition temperatures, and typically 0.8 times."}, "notes": ["The second relaxation has no spin–orbit coupling.", "It's in PBEsol since we don't run r²SCAN's linear response with spin–orbit coupling.", "The remaining notes are on the crystal's structure and ground state.", "A real form can lie above another if it is made at high pressure or temperature. DFT can also misrank two forms, as r²SCAN puts rutile above anatase, and hcp Co above bcc."], "caution": "The crystal's structure or ground state is in some doubt; see the notes after the results.", "values": {"electron_phonon_coupling_lambda": null, "superconducting_temperature_K": null}, "structure": {"cell": {"a": 5.865}, "sites": [["Ni", "4a", 0, 0, 0], ["Ni", "8c", 0.25, 0.25, 0.25], ["Sb", "4b", 0.5, 0.5, 0.5]], "relaxed_in": "r²SCAN", "starting_structure": "a calculated one from the Materials Project"}, "ground_state": {"method": "r²SCAN", "program": "dft", "energy_above_hull_meV_per_atom": 68, "magnetic_order": "none"}, "notes_on_the_results": {"notes": ["No value is given. In PBEsol it has an imaginary harmonic phonon, of 7.7i meV at q = (0.67, 0.67, 0) in the reciprocal axes of the cell that is given. The crystal may distort, or be held by its atoms' own motion, or the functional may be wrong. In that phonon, Ni has 79% of the atoms' mean square displacement and Sb 21%. Of the mean square motion between Ni and its nearest neighbours (Ni and Sb), 1% is along the bonds and the rest across them. For the linear response, the crystal was first relaxed again in PBEsol, where its volume is 1.0% smaller.", "The remaining notes are on the crystal's structure and ground state.", "Another structure of this formula, one built by analogy with a form of Pt₃Sb, in space group I4/mmm, lies 48 meV per atom below the crystal.", "Another structure of this formula, a measured one (COD 1537947) in space group Pmmn, lies 40 meV per atom below the crystal."]}, "run_times": {"this_property": ["PBEsol single point (4 atoms, 6×6×6 k-mesh): 3 s on 4 vCPUs (AMD EPYC).", "PBEsol relaxation, 2 runs (4 atoms): 6 s (9×9×9 k-mesh, 7 steps) and 8 s (16×16×16 k-mesh, 4 steps) on 4 vCPUs (AMD EPYC).", "PBEsol+SOC DFPT electron–phonon coupling with its ground state, Boltzmann resistivity and Eliashberg equations, stopped early after an imaginary phonon (4 atoms, 9×9×9 k-mesh, 3×3×3 q-mesh): 58 s on 60 vCPUs (Intel Xeon).", "Together these used 59 vCPU-minutes."]}}